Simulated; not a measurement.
{"film": "amorphous InGaZnO₄", "defect": "an added H₂ molecule", "series": "H₂ molecules in amorphous InGaZnO₄, from site to site", "method": "Plane-wave PAW DFT in our DFT code, at the one k-point (¼, ¼, ¼) and at the film's own fixed lattice. r²SCAN found the structures, with the middle of a smooth cutoff at 330 eV in the searches and then at 540 eV. HSE06, DD-PBE0 and HISS are single points at those structures, at 510 eV. DD-PBE0 has 1/ε∞ = 0.276 of exact exchange, by the film's calculated ε∞, and HISS is a double range-separated hybrid. An even number of electrons was relaxed without spin, and then tested for a lower magnetic state in r²SCAN, but in the hybrids only at saddles with a narrow gap. \"HSE06, relaxed\" is no single point, but has each structure converged again in HSE06. At each charge DFT relaxed starting structures about the site, and for a full shell that stayed there a learned potential proposed more. The lowest form at the site was taken, which needn't be the lowest in the cell. Where hops were searched, it then settled, step by step, into any lower minimum that it reaches with its electrons kept, either over less than 0.2 eV or, if that minimum is no hop away, by a way no higher than its lowest hop. Values are for the settled form unless they say otherwise. Only intact H₂ was searched, and a split pair may lie lower. Its turning is treated as a harmonic vibration, which is crude in a wide void. A formation energy has the Fermi level at the conduction edge, counts O from ½O₂ and H from ½H₂ at rest, and has Kumagai and Oba's correction for a charge's images. A level (q/q′) is the Fermi level at which those charges tie. Levels are counted from the same method's conduction edge in the perfect cell, with its atoms at rest, so a negative one is in the gap and a positive one in the band. That edge is at Γ, from a 2×2×2 mesh. Electrons that spread over more than a quarter of the atoms are the band's, and give no value. Atoms' shares and charges, lengths and harmonic wavenumbers are r²SCAN's. A free energy adds the ideal gas and three modes for each atom that comes or goes, and no other change in the film's vibrations or edges. To see whether the glass itself had relaxed, each full shell's form was undone, with any missing O put back in the best of up to 25 holes. A form one hop away wasn't, and may include such a gain. It's the end of one of the lowest few hops, and others may end lower. In, Ga and Zn count as bonded to O within 2.65, 2.35 and 2.5 Å, and to H within 2.45, 2.2 and 2.25. A bond to O is broken or made if it passes that by 0.15 Å on both sides. Coordinates are in Å from the O, the vacant site, the H or the middle of two H.", "film's_making": "The film is modelled by 8 cubic, periodic and stoichiometric cells of 168 atoms, with no surface and no hydrogen of their own. A learned potential cooled each from a melt, at 10 K/ps from 1,900 to 700 K, at no pressure. r²SCAN relaxed the cells to zero pressure, though a cube keeps a shear stress of about 1 GPa, and aged them: it put a vacancy (neutral, and +2) or a proton at each O, or a hydride beside each metal atom, relaxed, undid that and relaxed again, and kept any form that was over 0.04 eV lower with no O–O or metal–metal bond. A wider search can still find lower ones. A sputtered or ALD film isn't made so, and its structure may differ.", "known_errors": "At 34 sites r²SCAN's search was repeated with twice the effort and another seed. Of their 60 forms, 49 kept their energy within 0.05 eV. Seven came out lower, by up to 0.4 eV (about 30% of r²SCAN's gap), and four higher, by up to 0.75. Forms in five compositions were relaxed again in cells eight times as large, in r²SCAN at the lower cutoff and with no new search. Some bare vacancies then gave their electrons to the band, and fell by 0.4 to 1.5 eV (30% of r²SCAN's gap or more), so the small cell can hold forms that a film wouldn't. They were all three neutral ones whose filled level lay within 0.3 eV of the conduction edge, three of 13 from there to 0.7, and seven of nine at +1 within 0.6, but none of 13 deeper forms. With electrons kept at the defect, 39 levels moved by 0.05 eV (root mean square; 4% of that gap), and 81 formation energies by 0.06, but 20 others, in which more than five atoms move over 0.5 Å, by 0.18 (15%). At the same structures, 16 r²SCAN levels differed in VASP by 0.04 eV, and 40 formation energies by 0.07 (root mean squares; 3 and 5% of the gap). From each method's conduction edge, 29 levels lay on average 0.57 eV higher in r²SCAN than in the RPA with G₀W₀'s edge, and 0.40 higher in HSE06 (19 and 14% of G₀W₀'s gap). DD-PBE0's and HISS's differed from the RPA's by 2 and 5% of it (root mean squares), though their gaps are 17% wider.", "lab_check": "We found no measured energy of H₂ in such a film, so that is unchecked. In crystalline ZnO, r²SCAN's harmonic H–H stretch was 1.4% under the one that measured lines imply.", "cell": {"atoms": "In24 Ga24 Zn24 O96", "side_Å": 12.84, "film's_density_g/cm³": 5.84}, "site": "cell 5, site 86, an O that was chosen beside its cell's widest void", "cell's_gap_eV": {"r²SCAN": 1.36, "HSE06": 2.48, "DD-PBE0": 3.43, "HISS": 3.39, "HSE06, relaxed": 2.52}, "charges": [{"charge": "0", "starting_structures": "32, of which 10 went to another place or bonding", "hydrogen_is": "H₂", "hydrogen": [{"nearest_O_Å": 2.485, "other_H_Å": 0.751, "Bader_charge_e": -0.05}, {"nearest_O_Å": 2.278, "other_H_Å": 0.751, "Bader_charge_e": 0.02}], "from_the_chosen_site_Å": 2.67, "film's_change": {"furthest_move": "O by 0.08 Å"}, "atoms_within_3.5_Å_xyz": "H -0.02 -0.27 -0.26; H 0.02 0.27 0.26; O -0.12 2.07 1.65; O 1.93 1.04 -1.53; In 2.72 -0.45 -0.23; In -0.22 -2.27 1.58; O -1.45 2.24 -0.97; O 0.34 -1.59 -2.33; O -1.34 -0.70 2.42; Zn -1.45 -1.88 -1.59; Ga -1.58 1.07 2.14; O 1.84 -2.20 0.39; O -2.79 -0.64 -0.98; O 2.66 1.19 1.18; O -0.67 -3.07 -0.25; Ga -2.92 1.22 -0.68; In 0.22 2.28 -2.29; Zn 2.41 2.50 -0.22", "H's_wavenumbers_cm⁻¹": [4232, 610, 474, 446, 389, 303], "formation_energy_eV": {"r²SCAN": 0.1, "HSE06": 0.22, "DD-PBE0": 0.2, "HISS": 0.15, "HSE06, relaxed": 0.22}, "to_add_for_a_free_energy_eV": {"for its H, against 0.05 bar of H₂": {"100 °C": 0.6, "250 °C": 0.81, "400 °C": 1.02}}}], "note_on_the_runs": "A run of rough relaxations has up to four, with the time of all and the steps of the longest.", "run_times": ["rough r²SCAN relaxations of a search, in our DFT code, 6 runs (168 to 170 atoms): 52 to 593 s each on 4 vCPUs (AMD EPYC).", "relaxations with a learned potential, and not DFT (170 atoms): 7 s on one shared H100.", "rough r²SCAN relaxations of a search, in our DFT code, 5 runs (168 to 170 atoms): 39 to 266 s each on 8 vCPUs (AMD EPYC).", "r²SCAN relaxation and single point, in our DFT code (170 atoms): 175 s on 8 vCPUs (AMD EPYC).", "single points in HSE06, DD-PBE0, HISS, with the search for lower states, in our DFT code, 2 runs (168 to 170 atoms): 44 to 46 s each on one H200.", "HSE06 relaxation and single point, in our DFT code, 2 runs (168 to 170 atoms): 19 to 25 s each on one H200.", "r²SCAN force constants by finite differences, in our DFT code (170 atoms): 335 s on 8 vCPUs (AMD EPYC).", "the molecule H₂ in each method, in our DFT code (2 atoms): 114 s on 8 vCPUs (AMD EPYC).", "r²SCAN relaxation and single point, in our DFT code (168 atoms): 12 s on one H200.", "single points in r²SCAN, HSE06, DD-PBE0, HISS, with the search for lower states, in our DFT code (168 atoms): 130 s on one H100.", "single points in HSE06, with the search for lower states, in our DFT code (168 atoms): 35 s on one H200."]}